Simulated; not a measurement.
{"what": "The passage of one Cd atom through monolayer 1H-WS₂ with one S vacancy in the upper face.", "series": ["Metals through monolayer 1H-WS₂ with one S vacancy in the upper face (the metal changes)", "Cd through openings in monolayer 1H-WS₂ (the opening changes)", "Cd through sheets with one chalcogen vacancy in the upper face (the sheet changes)"], "method": "Plane-wave PAW DFT in our DFT code, with a smooth cutoff about 390 eV, Gaussian smearing of 0.01 eV, a dipole correction and a search for lower electronic states at each minimum and top. Structures, and every value that names no other method, are from r²SCAN+rVV10 on Γ alone, at its own lattice constant. The values of HSE06+rVV10, rev-vdW-DF2, RPBE are single points at those structures, and not their own minima or saddles. HSE06's rVV10 has our DFT code's own fitted damping. RPBE has no dispersion. Each value under energies includes the change that r²SCAN+rVV10 gave on a Γ-centred 3×3 k-mesh. The periodic cell is neutral, with one guest, and the sheet free-standing, with no substrate, metal film or field. Energies are static, with no zero-point or thermal terms, and with collinear spin and no spin–orbit coupling.", "search": "The learned potential PET-MAD-S 1.6 proposed the structures: it dropped the atom on up to ten spots of each face (or of one, where they're alike) and put it at 16 random places in the sheet, all within 2.4 Å of the defect's middle, and relaxed 10 ways through, of which 2 had their minima relaxed in DFT. The minima and tops given here were then relaxed in r²SCAN+rVV10, with every atom free and the cell fixed, the tops by a climbing elastic band. The atom was also dropped into the widest channel in r²SCAN+rVV10 itself. The path is the lowest over all those hops, which may be joined through copies by symmetry. Hops that looked far lower than the highest weren't climbed. No path was tried on which the atom stays behind in place of one of the sheet's, so a lower route may exist. The landings and the path were chosen on the coarser k-mesh. In choosing the deepest minimum, one more within 0.15 eV of the lowest was also compared on the finer one.", "lab_check": "The barriers are unchecked, as we found no measured one for a metal's passage through a known opening. Against related measurements, mostly on supported sheets or bulk crystals, r²SCAN+rVV10 missed two of our marks. Taking a top under the free atom's energy plus 0.3 eV as passable, it gave 4 of 5 reported outcomes (3 of them inferred with DFT's help), but not the only one that was blocked, Au at bilayer silica. For K on graphene it gave a binding 46% (0.46 eV) stronger, and a height just over 7% lower, than those on graphite, against marks of 25% and 7%. It met our marks on 6 bond lengths in graphene's holes (1.2% off on average; 4 are EXAFS fits of N-doped carbon powders) and on adatoms' sites and magnetism (5 of 6 right, but not Co's site).", "known_errors": "The search can miss a lower path or minimum. A second one, with other random starts and twice the effort, moved 5 of 58 random cases' barriers by over 0.1 eV: one down by 0.4 eV (53%), and four up by 8 to 14%. Another learned potential led DFT to a barrier over 0.1 eV lower in 2 of 27 (by 4 to 5%), and to such a deeper minimum in 1 of 28 (by 7% of its binding). Cells about twice as large moved 10 barriers by 0.05 eV on average (1.5% of their mean, but 45% of the smallest), and their binding energies by up to 7%, though the cases that depend most on the k-mesh weren't among them. In 4 cases VASP, on the same structures, differed by up to 0.02 eV in the barrier (at most 8%) and up to 0.13 eV in the binding energy (29% of that one).", "definitions": "A minimum counts if the guest has pulled none of the sheet's atoms from its place and lies within 3.2 Å of the defect's axis, or else only where no other was found. A landing is the lowest such one that an atom dropped from that side relaxed into, which can lie within the sheet, or at which the proposed paths stopped at over 2.1 Å from the middle on that side, if the way from there has the same top. A barrier is the path's top over that landing, so it leaves out the energy to get away again afterwards. The binding energy is the free atom's and the empty sheet's, less that of the deepest minimum that counts, which needn't lie on the path. A height is over the sheet's middle plane, as that lies about the atom. The solid metal is hcp Cd.", "empty_sheet": {"cell": "W27S53", "unstrained_lattice_constant_A": 3.17, "faces_are_alike": false, "widest_straight_channel_radius_to_the_nuclei_A": 1.76, "cell_moment_muB": {"r²SCAN+rVV10": 0.0, "HSE06+rVV10": 0.0, "rev-vdW-DF2": 0.0, "RPBE": 0.0}, "highest_filled_and_lowest_empty_level_from_the_upper_vacuum_eV": {"r²SCAN+rVV10": [-5.93, -4.42], "HSE06+rVV10": [-6.2, -4.24]}, "about": "This is the lowest form that was found from starts near the plain cut. One whose atoms have hopped to other sites could be lower.", "largest_move_as_the_opening_relaxed_A": 0.14}, "free_atom_moment_muB": {"r²SCAN+rVV10": 0.0, "HSE06+rVV10": 0.0, "rev-vdW-DF2": 0.0, "RPBE": 0.0}, "outcome": "In r²SCAN+rVV10 the cell's moment is 2 μB at the upper landing and 0 at the top, so the barrier assumes that the spin changes freely on the way.", "energies": {"barrier_from_above_eV": {"r²SCAN+rVV10": 6.84, "HSE06+rVV10": 6.76, "rev-vdW-DF2": 6.71, "RPBE": 6.89}, "barrier_from_below_eV": {"r²SCAN+rVV10": 6.73, "HSE06+rVV10": 6.58, "rev-vdW-DF2": 7.06, "RPBE": 7.53}, "binding_energy_eV": {"r²SCAN+rVV10": 0.33, "HSE06+rVV10": 0.4, "rev-vdW-DF2": -0.18, "RPBE": -0.8}, "top_over_the_free_atom_eV": {"r²SCAN+rVV10": 6.51, "HSE06+rVV10": 6.36, "rev-vdW-DF2": 6.9, "RPBE": 7.68}, "deepest_minimum_over_the_solid_metal_eV": {"r²SCAN+rVV10": 1.0}, "top_over_the_solid_metal_eV": {"r²SCAN+rVV10": 7.84}, "deepest_minimum_over_an_adatom_on_the_perfect_sheet_eV": {"r²SCAN+rVV10": -0.11, "HSE06+rVV10": -0.17, "rev-vdW-DF2": 0.35, "RPBE": 0.65}, "top_over_an_adatom_on_the_perfect_sheet_eV": {"r²SCAN+rVV10": 6.73, "HSE06+rVV10": 6.58, "rev-vdW-DF2": 7.06, "RPBE": 7.53}}, "agreement": {"barrier_from_above": "The 4 functionals span 0.18 eV (3% of r²SCAN+rVV10's value), and agree on the sign.", "binding_energy": "The 4 functionals span 1.20 eV (364% of r²SCAN+rVV10's value), and differ in sign.", "top_over_the_free_atom": "The 4 functionals span 1.32 eV (20% of r²SCAN+rVV10's value), and agree on the sign."}, "rates": {"about": "log₁₀ of the passages a second of an atom at the upper landing, by Arrhenius's law with an assumed, and not calculated, attempt frequency of 10¹³ per second. It leaves out getting away on the far side, and the atom's leaving by easier ways.", "at_100_C": {"r²SCAN+rVV10": -79.4, "HSE06+rVV10": -78.3, "rev-vdW-DF2": -77.6, "RPBE": -80.1, "spread_in_decades": 2.4}, "at_400_C": {"r²SCAN+rVV10": -38.2, "HSE06+rVV10": -37.6, "rev-vdW-DF2": -37.2, "RPBE": -38.6, "spread_in_decades": 1.3}}, "landing_from_above": {"height_A": 2.52, "nearest_neighbours_A": {"W": [3.06, 3.11, 3.11]}, "guest_hirshfeld_moment_muB": 0.67, "guest_bader_charge_e": 0.31, "largest_move_of_a_sheet_atom_A": 0.09, "cell_moment_muB": {"r²SCAN+rVV10": 2.0, "HSE06+rVV10": 2.0, "rev-vdW-DF2": 2.0, "RPBE": 2.0}, "highest_filled_and_lowest_empty_level_from_the_upper_vacuum_eV": {"r²SCAN+rVV10": [-5.06, -4.56], "HSE06+rVV10": [-5.32, -4.39]}}, "landing_from_below": {"height_A": -4.49, "nearest_neighbours_A": {"S": [3.42, 3.42, 3.48]}, "guest_hirshfeld_moment_muB": 0.0, "guest_bader_charge_e": 0.09, "largest_move_of_a_sheet_atom_A": 0.01, "cell_moment_muB": {"r²SCAN+rVV10": 0.0, "HSE06+rVV10": 0.0, "rev-vdW-DF2": 0.0, "RPBE": 0.0}, "highest_filled_and_lowest_empty_level_from_the_upper_vacuum_eV": {"r²SCAN+rVV10": [-5.55, -4.43], "HSE06+rVV10": [-5.72, -4.24]}}, "top_of_the_path": {"height_A": -1.75, "nearest_neighbours_A": {"S": [2.24, 2.52, 2.52], "W": [2.68, 3.2, 3.21]}, "guest_hirshfeld_moment_muB": 0.0, "guest_bader_charge_e": 0.64, "sheet_bonds_opened": ["S–W from 2.38 to 4.71 Å"], "sheet_bonds_made": ["S–W from 4.08 to 2.63 Å", "S–W from 4.02 to 2.59 Å"], "largest_move_of_a_sheet_atom_A": 1.42, "cell_moment_muB": {"r²SCAN+rVV10": 0.0, "HSE06+rVV10": 0.0, "rev-vdW-DF2": 0.0, "RPBE": 0.0}, "highest_filled_and_lowest_empty_level_from_the_upper_vacuum_eV": {"r²SCAN+rVV10": [-5.08, -4.67], "HSE06+rVV10": [-5.31, -4.54]}, "energy_of_bending_the_sheet_alone_eV": 7.55}, "path": {"about": "From above to below, in r²SCAN+rVV10, without the finer mesh. Energies count from the landing from above, and the images' include the smearing's entropy.", "steps": [{"minimum_eV": 0.0, "height_A": 2.52, "nearest_neighbours_A": {"W": [3.06, 3.11, 3.11]}}, {"hop": "climbed", "top_eV": 6.79, "images_height_A": [2.52, 1.75, 1.1, -0.39, -1.75, -2.66, -3.46, -4.57, -4.56], "images_eV": [0.0, 2.16, 5.06, 6.62, 6.79, 4.9, 1.1, 0.12, 0.13], "images_cell_moment_muB": [2.0, 0.0, 0.0, 0.0, 0.0, 2.0, 0.0, 0.0, 0.0]}, {"minimum_eV": 0.13, "height_A": -4.56, "nearest_neighbours_A": {"S": [3.48, 3.48, 3.56]}}, {"hop": "not climbed, as it looked far lower than the highest"}, {"minimum_eV": 0.11, "height_A": -4.49, "nearest_neighbours_A": {"S": [3.42, 3.42, 3.48]}}], "crosses_this_far_from_the_axis_A": 1.0, "higher_paths_tops_eV": [7.93]}, "structures": {"about": "Cartesian positions in Å, from r²SCAN+rVV10, of the guest and of 24 of the sheet's atoms about its way.", "cell": [[14.265, 8.236, 0.0], [-14.265, 8.236, 0.0], [0.0, 0.0, 17.0]], "empty": ["W 3.14 -1.81 -0.03", "W 1.51 0.87 -0.09", "S 3.07 0.00 1.52", "S 3.16 0.02 -1.60", "W 4.73 0.92 0.00", "W -1.51 0.87 -0.09", "S 0.00 0.00 -1.70", "W -3.16 3.64 0.00", "S -1.54 2.66 1.52", "S -1.60 2.73 -1.60", "W 0.00 3.63 -0.03", "S 1.54 2.66 1.52", "S 1.60 2.73 -1.60", "W 3.16 3.64 0.00", "S 4.74 2.74 1.58", "S 4.76 2.75 -1.55", "W -3.14 -1.81 -0.03", "S -1.54 -2.66 1.52", "S -1.56 -2.75 -1.60", "W 0.00 -1.75 -0.09", "S 1.54 -2.66 1.52", "S 1.56 -2.75 -1.60", "S -3.07 0.00 1.52", "S -3.16 0.02 -1.60"], "landing_from_above": ["Cd 0.01 0.06 2.45", "W 3.16 -1.81 -0.02", "W 1.61 0.87 -0.09", "S 3.14 0.00 1.54", "S 3.20 0.00 -1.62", "W 4.76 0.91 -0.01", "W -1.60 0.87 -0.09", "S 0.00 0.01 -1.63", "W -3.17 3.64 0.00", "S -1.56 2.66 1.53", "S -1.59 2.75 -1.60", "W 0.00 3.62 -0.02", "S 1.56 2.67 1.53", "S 1.59 2.75 -1.60", "W 3.17 3.65 -0.01", "S 4.75 2.74 1.56", "S 4.76 2.75 -1.56", "W -3.16 -1.81 -0.02", "S -1.57 -2.68 1.55", "S -1.56 -2.74 -1.57", "W -0.01 -1.74 -0.03", "S 1.56 -2.67 1.55", "S 1.56 -2.73 -1.57", "S -3.14 -0.01 1.54", "S -3.20 0.00 -1.61"], "landing_from_below": ["Cd 1.73 1.00 -4.55", "W 3.14 -1.81 -0.03", "W 1.52 0.88 -0.10", "S 3.07 0.00 1.52", "S 3.17 0.01 -1.60", "W 4.73 0.92 0.00", "W -1.51 0.88 -0.09", "S 0.00 0.00 -1.71", "W -3.16 3.64 0.01", "S -1.54 2.66 1.52", "S -1.60 2.73 -1.60", "W 0.00 3.62 -0.03", "S 1.54 2.66 1.52", "S 1.60 2.74 -1.60", "W 3.16 3.64 0.00", "S 4.74 2.74 1.57", "S 4.76 2.75 -1.55", "W -3.14 -1.81 -0.03", "S -1.53 -2.66 1.52", "S -1.56 -2.75 -1.60", "W 0.00 -1.75 -0.09", "S 1.54 -2.66 1.52", "S 1.56 -2.75 -1.60", "S -3.07 0.00 1.52", "S -3.16 0.02 -1.60"], "top_of_the_path": ["Cd 1.13 0.66 -1.92", "W 3.17 -1.90 -0.07", "W 2.74 1.59 0.00", "S 3.25 -0.12 1.55", "S 3.52 -0.12 -1.67", "W 5.07 0.66 0.06", "W -1.65 0.75 -0.35", "S -0.76 -0.44 -2.42", "W -3.14 3.60 -0.03", "S -1.50 2.48 1.38", "S -1.62 2.75 -1.69", "W -0.06 3.70 -0.08", "S 1.53 2.88 1.55", "S 1.66 3.11 -1.68", "W 3.10 4.06 0.06", "S 4.58 2.65 1.55", "S 4.62 2.67 -1.42", "W -3.25 -1.88 -0.11", "S -1.58 -2.63 1.41", "S -1.74 -2.93 -1.70", "W -0.18 -1.80 -0.34", "S 1.40 -2.54 1.38", "S 1.57 -2.78 -1.69", "S -3.06 -0.05 1.41", "S -3.41 -0.04 -1.70"]}, "run_times": ["relaxation with r²SCAN+rVV10 in our DFT code (3 atoms): 5 s on 8 vCPUs (AMD EPYC).", "starting structures, relaxed by the learned potential PET-MAD-S 1.6 (80 atoms): 53 s on 4 vCPUs (AMD EPYC).", "r²SCAN+rVV10 relaxations in our DFT code, with searches for lower electronic states, 23 runs (80 to 81 atoms): 63 to 740 s each on 16 vCPUs (AMD EPYC, Intel Xeon).", "a search for resting places and paths, by the learned potential PET-MAD-S 1.6 (81 atoms): 1,320 s on 8 vCPUs (AMD EPYC).", "r²SCAN+rVV10 climbing elastic band in our DFT code, with a search for lower electronic states at its top, 2 runs (81 atoms): 1,257 to 3,767 s each on 16 vCPUs (Intel Xeon).", "single points in our DFT code, with searches for lower electronic states, by r²SCAN+rVV10, rev-vdW-DF2, RPBE, 6 runs (1 to 81 atoms): 16 to 1,435 s each on 16 vCPUs (AMD EPYC, AMD EPYC 9755, Intel Xeon).", "HSE06+rVV10 single point in our DFT code, started from r²SCAN+rVV10's, with searches for lower electronic states, 4 runs (1 to 81 atoms): 13 to 66 s each on one H100.", "single points in our DFT code, with searches for lower electronic states, by r²SCAN+rVV10 (80 atoms): 1,110 s on 16 vCPUs (Intel Xeon).", "HSE06+rVV10 single point in our DFT code, started from r²SCAN+rVV10's, with searches for lower electronic states (80 atoms): 31 s on one H200.", "r²SCAN+rVV10 relaxation of the solid metal in our DFT code (2 atoms): 7 s on 8 vCPUs (AMD EPYC)."]}